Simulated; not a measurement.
{"subject": "SiGe with V on 6.25% of the Ge sites (1.5×10²¹ cm⁻³)", "series": ["Dopants on 6.25% of the Ge sites of SiGe (1.5×10²¹ cm⁻³)", "V on Ge in SiGe"], "host": {"name": "SiGe", "space_group": "F-43m", "conventional_vectors_ang": {"a": [5.547, 0.0, 0.0], "b": [0.0, 5.547, 0.0], "c": [0.0, 0.0, 5.547]}, "about": "Its lattice was relaxed beforehand in our DFT code, with r²SCAN. It's an ordered model of an alloy whose real crystals are usually disordered.", "conduction_edge_at": "0.83 of the way from Γ to X", "valence_edge_at": "Γ"}, "cell": {"about": "One neutral dopant in a periodic cell with the undoped lattice, so the dopants form an ordered array, all of them substitutional, with no pairs, clusters or compensating defects. It doesn't show whether so much can be dissolved, or how much of it would be active in a real sample. In particular, one neutral dopant can't form a negative DX centre by taking another's electron.", "formula": "Ge15Si16V", "nearest_dopants_apart_ang": 9.6, "vectors_ang": [[-5.547, 5.547, 5.547], [5.547, -5.547, 5.547], [5.547, 5.547, -5.547]]}, "structure": {"method": "r²SCAN in VASP 6.6.1 (our patched build), on a k-mesh of 3×3×3, through Γ, with our own optimiser. PBEsol first relaxed 6 starts with no symmetry in a cell of 64 atoms: the dopant on its site, with its neighbours moved out or in, with a bond broken in either of two ways, and shaken. r²SCAN then relaxed the lowest few there, each with the symmetry that it nearly had, and the best once more with no symmetry and a bond stretched. The lowest, and up to three others that might be lower at this concentration, were then relaxed in this cell. A form with less symmetry is taken only if it's lower by about 0.03 eV. In r²SCAN, a dopant whose valence differs from the replaced atom's began with a moment, and unless one is given lost it, or was lower without it. A hybrid's own relaxation, which wasn't run, might trap a carrier that this leaves free.", "site": "Ge site, beside 4 Si", "point_group": "-43m", "keeps_the_site's_symmetry": true, "dopant's_move_ang": 0.0, "bonds_ang": ["Si 2.440", "Si 2.440", "Si 2.440", "Si 2.440"], "moment_bohr_magnetons": 2.11, "the_replaced_atom's_bonds_ang": ["Si 2.402", "Si 2.402", "Si 2.402", "Si 2.402"], "atoms_near_the_dopant_ang": ["V 0.000 0.000 0.000", "Si 1.409 -1.409 -1.409", "Si -1.409 -1.409 1.409", "Si -1.409 1.409 -1.409", "Si 1.409 1.409 1.409", "Ge -0.009 -2.783 2.783", "Ge -0.009 2.783 -2.783", "Ge -2.783 -0.009 2.783", "Ge 2.783 2.783 0.009", "Ge 2.783 0.009 2.783", "Ge -2.783 2.783 -0.009", "Ge 0.009 2.783 2.783", "Ge 0.009 -2.783 -2.783", "Ge 2.783 -0.009 -2.783", "Ge 2.783 -2.783 -0.009", "Ge -2.783 0.009 -2.783", "Ge -2.783 -2.783 0.009"]}, "lattice_strain": {"method": "r²SCAN in VASP 6.6.1 (our patched build): the doped cell's stress, less the undoped cell's and corrected for the plane waves' cutoff and the forces left on its atoms, over the host's stiffness. This is the strain that would free the cell, to first order, averaged over the dopant's orientations. It includes the free carriers' own effect. The bands below are at the undoped lattice, and the gap's further change is the undoped host's under this strain, in r²SCAN.", "known_error": "Against measured lattices, for 17 dopants in Si, Ge, diamond, GaAs, GaSb and two oxides, the median error in the strain over the dopants' density was 0.25 Å³, or 9%, with every sign right, which passed our check. In those oxides, Nb's in SrTiO₃ was 1% too large, and Sn's in In₂O₃ 37% too small. It has no layered host.", "mean_linear_strain_percent": 0.251, "linear_strain_over_the_dopants'_density_ang3": 1.71, "gap's_further_change_eV": 0.012}, "bands": {"method": "Each method is a self-consistent run in VASP 6.6.1 (our patched build) on the structure above, with a Gaussian smearing of 0.08 eV and no spin–orbit coupling. Our own script unfolds its orbitals by projecting them on the host's Bloch states. A doped cell's band edge is where most of the weight of the host's edge state has gone, so the dopant's own states may lie in the gap beyond it. Where the dopant splits degenerate states, an edge or valley is the mean of those that fold onto one k-point of the cell. Changes are from the same cell with no dopant, and an edge's own shift is against the mean potential at the cores of the host's atoms beyond the dopant's neighbours. A share on an atom is that of the weight within all the atoms' spheres. Carriers count as free where over half of their orbital (or 35%, if that gives a whole number of them) lies on the host's few states nearest the edge, or nearly all on its nearest dozen, and the edge itself holds some. Two filled orbitals that share one such state evenly count as one. The plane waves reach 330 eV, with the PAW files Ge_GW, Si_GW and V_sv. The undoped host's Fermi surface for that many carriers comes from fine k-meshes of its primitive cell, in the same method, at 0 K, and gives the rigid bands' values. The unfolded band's shift and slope at 4 pairs of k-points then give the values with the dopant, and those with the same carriers in a uniform background in its place. Those points lie away from the array's Bragg planes, on HSE06's surface for the nearest of 0.5, 1, 2 or 3 carriers in the cell. An ordered array also slows an orbital just by mixing in the host's states that it folds nearby, as a random alloy wouldn't. So the slope is divided by that which the same mixture of up to 14 of the nearest would have in the rigid bands. The Fermi level and the edges keep the array's repulsion between those states, except among nearly level ones, whose mean is taken. The optical mass is ne²/ε₀ωp², with ωp unscreened, so a measured plasma edge lies lower by about √ε∞. It has no enhancement by phonons. None of these functionals has the carriers' dynamical screening, which narrows a real doped crystal's gap, and only the hybrid has part of their exchange. Levels are from the doped cell's valence edge, and their ranges are over the k-points that were run. The dopant's own are the states with over a quarter of their weight on it, within the energies that were looked at. For these levels, an edge that isn't well defined is taken as the undoped cell's, aligned by the potential at the cores, or, in a cell with no free carriers or partly filled band, as its lowest empty level, if that is higher.", "known_error": "The masses missed our check against measured plasma energies: for 10 pairs of host and dopant, HSE06's median error was 32%, and the meta-GGAs' 19 to 34%. In HSE06, Mo in In₂O₃ got no mass, and counts as a miss. P in Ge was within 1%, Sn in In₂O₃ about 10% too light, C in GaAs 45% too heavy, and Nb in SrTiO₃ 65% too light. Two labs' masses for Al in ZnO themselves differ by a factor of 1.8. The rise of the absorption edge, or of the Fermi level over the valence edge, missed our check: for 10 donors in oxides and GaN, HSE06's was always above the measured one, by a median of 0.24 eV, or 82%, and the meta-GGAs' by 0.23 to 0.29 eV. It had the right order in 39 of the 41 pairs of one lab's samples that differ by over 0.05 eV. The gap's narrowing by carriers missed our check: for Si in β-Ga₂O₃ and Zn in GaAs, HSE06 gave only about 12% of that inferred from measurements, and the meta-GGAs about 5%. Which of a dopant's carriers are bound, and its own levels, weren't checked against measurements, and one dopant in a cell can't be a mixture of charge states. Mo on 6.25% of In₂O₃'s In sites has no free electrons here in HSE06, though measured Mo-doped films have 2 to 5×10²⁰ cm⁻³. In our tests on F in ZnO and Al in Si, a cutoff of 620 eV with finer grids moved the meta-GGAs' change of gap, Fermi level and mass by at most 1%. For Al in 54 atoms of Si, a finer k-mesh moved HSE06's by 3%, 1% and under 1%. The array's shape matters. For 147 dopants in two shapes of cell, scaled to one concentration, r²SCAN's change of gap differed by a median of 0.012 eV (28% of it), and for one in ten by over 0.04 eV, or more than its own size. Between two shapes of cell, for 120 donors and acceptors in r²SCAN, the dopant's effect on the Fermi level differed by a median of 0.006 eV (2% of its depth), and for one in ten by over 0.04 eV (9%). Its effect on the mass differed by under 4% of the mass for nine in ten. ", "HSE06, a screened hybrid": {"k_mesh": "2×2×2, shifted off Γ", "spin": "It was started with a moment, and the array's moments are all parallel. An edge's level is the two spins' mean.", "outcome": "The dopant mixes so strongly with the host's valence band that its holes are neither clearly free nor clearly bound, so they are given no number, Fermi level or mass.", "moment_bohr_magnetons": {"in_the_dopant's_sphere": 2.33, "in_its_neighbours'": -0.01}, "undoped_gap_eV": 1.091, "conduction_edge": {"shift_eV": 0.034, "weight_kept_percent": 53, "on_the_dopant_percent": 23.0, "split_in_the_majority_spin_between": [{"shift_eV": 0.068, "weight_percent": 53}, {"shift_eV": 0.496, "weight_percent": 35}], "minority_spin_over_majority_eV": -0.07}, "valence_edge": {"note": "It isn't well defined, since the dopant spreads its weight over levels that lie well apart.", "split_in_the_majority_spin_between": [{"shift_eV": -0.308, "weight_percent": 78}, {"shift_eV": 1.482, "weight_percent": 8}, {"shift_eV": 2.178, "weight_percent": 11}]}, "next_valleys": [{"band": "conduction", "at": "L", "from_the_edge_when_undoped_eV": 0.426, "change_eV": null}], "valence_band_at_the_level_that_one_hole_for_each_dopant_would_reach": {"slope_over_the_undoped_band's": 0.76, "at_each_pair_of_k_points": [0.79, 0.77, 0.75, 0.74], "with_only_the_seven_nearest_put_down_to_the_array": 0.74, "with_the_array's_own_slowing": 0.68, "weight_kept_percent": 64, "on_the_dopant_percent": 15.0, "mostly_in_its_shell": "d", "on_the_replaced_atom_when_undoped_percent": 3.7}, "dopant's_own_levels": [{"shell": "d", "lies": "in the valence band", "spin": "majority", "on_the_dopant_percent": 40}, {"shell": "d", "lies": "in the gap", "spin": "majority", "filled_percent": 0, "on_the_dopant_percent": 44}, {"shell": "d", "lies": "in the conduction band", "spin": "majority", "mean_eV": 1.5, "filled_percent": 0, "on_the_dopant_percent": 51}, {"shell": "d", "lies": "in the conduction band", "spin": "minority", "mean_eV": 2.21, "filled_percent": 0, "on_the_dopant_percent": 38}], "energies_looked_at_eV": [-1.5, 3.3]}, "r²SCAN, a meta-GGA": {"k_mesh": "6×6×6, shifted off Γ", "spin": "It was started with a moment, and the array's moments are all parallel. An edge's level is the two spins' mean.", "outcome": "Each dopant gives 1 free hole to the host's valence band, or 1.5×10²¹ cm⁻³.", "moment_bohr_magnetons": {"cell": 2.33, "in_the_dopant's_sphere": 2.02, "in_its_neighbours'": -0.09}, "undoped_gap_eV": 0.774, "conduction_edge": {"note": "It isn't well defined, since the dopant spreads its weight over levels that lie well apart.", "split_in_the_majority_spin_between": [{"shift_eV": -1.365, "weight_percent": 10}, {"shift_eV": 0.145, "weight_percent": 46}, {"shift_eV": 0.508, "weight_percent": 35}]}, "valence_edge": {"shift_eV": -0.165, "weight_kept_percent": 75, "on_the_dopant_percent": 20.0, "split_in_the_majority_spin_between": [{"shift_eV": -0.284, "weight_percent": 75}, {"shift_eV": 1.235, "weight_percent": 9}, {"shift_eV": 1.825, "weight_percent": 13}], "minority_spin_over_majority_eV": 0.238}, "next_valleys": [{"band": "conduction", "at": "L", "from_the_edge_when_undoped_eV": 0.421, "change_eV": null}], "free_holes": {"undoped_in_a_uniform_background": {"gap_change_eV": 0.032, "fermi_level_below_the_valence_edge_eV": 0.448, "optical_mass_in_electron_masses": 0.344, "unscreened_plasma_energy_eV": 2.42}, "undoped_with_rigid_bands": {"fermi_level_below_the_valence_edge_eV": 0.451, "optical_mass_in_electron_masses": 0.342, "unscreened_plasma_energy_eV": 2.43, "states_at_the_fermi_level_per_eV_cm3": 5.5e+21}, "rigid_bands'_change_with_spin_orbit_coupling": {"fermi_level's_depth_eV": 0.056, "optical_mass_percent": 6}}, "dopant's_own_levels": [{"shell": "d", "lies": "in the valence band", "spin": "majority", "mean_eV": -0.57, "range_eV": [-1.66, -0.12], "filled_percent": 97, "on_the_dopant_percent": 55}, {"shell": "d", "lies": "in the valence band", "spin": "minority", "mean_eV": -0.4, "range_eV": [-0.85, -0.07], "filled_percent": 87, "on_the_dopant_percent": 28}, {"shell": "d", "lies": "in the conduction band", "spin": "majority", "mean_eV": 1.3, "range_eV": [0.95, 1.96], "filled_percent": 0, "on_the_dopant_percent": 54}, {"shell": "d", "lies": "in the conduction band", "spin": "minority", "mean_eV": 1.92, "range_eV": [0.89, 2.57], "filled_percent": 0, "on_the_dopant_percent": 43}], "energies_looked_at_eV": [-1.3, 3.2], "notes": ["We couldn't follow the unfolded band at the sampled k-points, where the dopant mixes strongly with it or another band crosses it, so it's given no Fermi level or mass."]}, "TASK, a meta-GGA made for band gaps": {"k_mesh": "6×6×6, shifted off Γ", "spin": "It was started with a moment, and the array's moments are all parallel. An edge's level is the two spins' mean.", "outcome": "Each dopant gives 1 free hole to the host's valence band, or 1.5×10²¹ cm⁻³.", "moment_bohr_magnetons": {"cell": 2.75, "in_the_dopant's_sphere": 2.4, "in_its_neighbours'": -0.15}, "undoped_gap_eV": 1.105, "conduction_edge": {"note": "It isn't well defined, since the dopant spreads its weight over levels that lie well apart.", "split_in_the_majority_spin_between": [{"shift_eV": -1.778, "weight_percent": 8}, {"shift_eV": 0.009, "weight_percent": 23}, {"shift_eV": 0.411, "weight_percent": 60}]}, "valence_edge": {"shift_eV": -0.138, "weight_kept_percent": 73, "on_the_dopant_percent": 18.0, "split_in_the_majority_spin_between": [{"shift_eV": -0.347, "weight_percent": 73}, {"shift_eV": 1.548, "weight_percent": 16}, {"shift_eV": 1.992, "weight_percent": 8}], "minority_spin_over_majority_eV": 0.417}, "next_valleys": [{"band": "conduction", "at": "L", "from_the_edge_when_undoped_eV": 0.541, "change_eV": null}], "free_holes": {"undoped_in_a_uniform_background": {"gap_change_eV": 0.035, "fermi_level_below_the_valence_edge_eV": 0.499, "optical_mass_in_electron_masses": 0.319, "unscreened_plasma_energy_eV": 2.52}, "undoped_with_rigid_bands": {"fermi_level_below_the_valence_edge_eV": 0.501, "optical_mass_in_electron_masses": 0.317, "unscreened_plasma_energy_eV": 2.52, "states_at_the_fermi_level_per_eV_cm3": 5e+21}}, "impurity_bands_in_the_gap": [{"spin": "majority", "mean_eV": 1.16, "range_eV": [1.01, 1.59], "filled_percent": 0, "on_the_dopant_percent": 58, "on_its_neighbours_percent": 10, "can_hold_electrons": 1}], "dopant's_own_levels": [{"shell": "d", "lies": "in the valence band", "spin": "majority", "mean_eV": -0.79, "range_eV": [-2.03, -0.2], "filled_percent": 99, "on_the_dopant_percent": 53}, {"shell": "d", "lies": "in the conduction band", "spin": "majority", "mean_eV": 1.31, "range_eV": [1.01, 1.66], "filled_percent": 0, "on_the_dopant_percent": 58}, {"shell": "d", "lies": "in the conduction band", "spin": "minority", "mean_eV": 2.84, "range_eV": [1.8, 4.13], "filled_percent": 0, "on_the_dopant_percent": 38}], "energies_looked_at_eV": [-1.4, 3.5], "notes": ["We couldn't follow the unfolded band at the sampled k-points, where the dopant mixes strongly with it or another band crosses it, so it's given no Fermi level or mass."]}, "LAK, a meta-GGA made for gaps and bonding": {"k_mesh": "6×6×6, shifted off Γ", "spin": "It was started with a moment, and the array's moments are all parallel. An edge's level is the two spins' mean.", "outcome": "Each dopant gives 1 free hole to the host's valence band, or 1.5×10²¹ cm⁻³.", "moment_bohr_magnetons": {"cell": 2.45, "in_the_dopant's_sphere": 2.06, "in_its_neighbours'": -0.08}, "undoped_gap_eV": 1.112, "conduction_edge": {"note": "It isn't well defined, since the dopant spreads its weight over levels that lie well apart.", "split_in_the_majority_spin_between": [{"shift_eV": -1.73, "weight_percent": 7}, {"shift_eV": 0.1, "weight_percent": 43}, {"shift_eV": 0.47, "weight_percent": 41}]}, "valence_edge": {"shift_eV": -0.125, "weight_kept_percent": 79, "on_the_dopant_percent": 20.0, "split_in_the_majority_spin_between": [{"shift_eV": -0.241, "weight_percent": 79}, {"shift_eV": 1.519, "weight_percent": 9}, {"shift_eV": 2.07, "weight_percent": 9}], "minority_spin_over_majority_eV": 0.232}, "next_valleys": [{"band": "conduction", "at": "L", "from_the_edge_when_undoped_eV": 0.45, "change_eV": null}], "free_holes": {"undoped_in_a_uniform_background": {"gap_change_eV": 0.03, "fermi_level_below_the_valence_edge_eV": 0.44, "optical_mass_in_electron_masses": 0.361, "unscreened_plasma_energy_eV": 2.37}, "undoped_with_rigid_bands": {"fermi_level_below_the_valence_edge_eV": 0.442, "optical_mass_in_electron_masses": 0.359, "unscreened_plasma_energy_eV": 2.37, "states_at_the_fermi_level_per_eV_cm3": 5.6e+21}}, "dopant's_own_levels": [{"shell": "d", "lies": "in the valence band", "spin": "majority", "mean_eV": -0.64, "range_eV": [-1.69, -0.17], "filled_percent": 99, "on_the_dopant_percent": 54}, {"shell": "d", "lies": "in the valence band", "spin": "minority", "mean_eV": -0.41, "range_eV": [-0.82, -0.08], "filled_percent": 85, "on_the_dopant_percent": 27}, {"shell": "d", "lies": "in the conduction band", "spin": "majority", "mean_eV": 1.51, "range_eV": [1.2, 2.2], "filled_percent": 0, "on_the_dopant_percent": 58}, {"shell": "d", "lies": "in the conduction band", "spin": "minority", "mean_eV": 2.35, "range_eV": [1.19, 3.88], "filled_percent": 0, "on_the_dopant_percent": 43}], "energies_looked_at_eV": [-1.4, 3.4], "notes": ["We couldn't follow the unfolded band at the sampled k-points, where the dopant mixes strongly with it or another band crosses it, so it's given no Fermi level or mass."]}}, "run_times": ["PBEsol relaxation of a doped cell in VASP, 6 runs (64 atoms): 528 to 963 s each on 8 vCPUs (AMD EPYC, Intel Xeon).", "r²SCAN relaxation of a doped cell in VASP, 3 runs (64 atoms): 512 to 2,390 s each on 16 vCPUs (AMD EPYC, Intel Xeon).", "r²SCAN relaxation of a doped cell in VASP (64 atoms): 1,392 s on 32 vCPUs (Intel Xeon).", "r²SCAN relaxation of a doped cell in VASP (32 atoms): 707 s on 8 vCPUs (AMD EPYC).", "r²SCAN stress of the doped cell in VASP (32 atoms): 1,029 s on 8 vCPUs (AMD EPYC).", "r²SCAN stress of the undoped cell in VASP (32 atoms): 295 s on 8 vCPUs (AMD EPYC).", "r²SCAN bands of the doped cell in VASP (32 atoms): 945 s on 16 vCPUs (AMD EPYC).", "r²SCAN bands of the undoped cell in VASP (32 atoms): 576 s on 8 vCPUs (AMD EPYC).", "r²SCAN bands of the undoped cell with carriers in a uniform background in VASP (32 atoms): 576 s on 8 vCPUs (AMD EPYC).", "TASK bands of the doped cell in VASP (32 atoms): 498 s on 16 vCPUs (Intel Xeon).", "TASK bands of the undoped cell in VASP (32 atoms): 358 s on 8 vCPUs (Intel Xeon).", "TASK bands of the undoped cell with carriers in a uniform background in VASP (32 atoms): 366 s on 8 vCPUs (Intel Xeon).", "LAK bands of the doped cell in VASP (32 atoms): 655 s on 16 vCPUs (AMD EPYC).", "LAK bands of the undoped cell in VASP (32 atoms): 360 s on 8 vCPUs (Intel Xeon).", "LAK bands of the undoped cell with carriers in a uniform background in VASP (32 atoms): 344 s on 8 vCPUs (Intel Xeon).", "HSE06 bands of the doped cell in VASP (32 atoms): 885 s on 32 vCPUs (Intel Xeon).", "HSE06 bands of the undoped cell in VASP (32 atoms): 514 s on 16 vCPUs (AMD EPYC).", "HSE06 bands of the undoped cell with carriers in a uniform background in VASP (32 atoms): 611 s on 16 vCPUs (AMD EPYC)."]}